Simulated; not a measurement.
{"formula": "RuP4", "space_group": "P2_1/c", "property": "large polarons", "method": {"name": "r²SCAN, by Fröhlich's model and Feynman's solution of it, from the band masses, the Born charges and the vibrations at Γ", "program": "dft", "known_error": "In our tests on six simple semiconductors and halides, the electrons' coupling lay within 20% of the value that follows from measurements in five (listed by Devreese, arXiv:cond-mat/0004497) and was half of it in CuCl (whose measured phonon we took from memory), and holes, edges of d or f bands and compounds of Pb, Bi or Po weren't tested."}, "notes": ["Masses are in electron masses, at the polar phonons' energy from each band edge, and α is the Fröhlich coupling. The model leaves out short-range forces, which can trap a carrier whatever its α.", "Here k is in the reciprocal vectors of the cell that is given."], "caution": "Some of these results are doubtful; see the notes after them.", "structure": {"cell": {"a": 4.703, "b": 4.691, "c": 7.122, "beta": 99.49}, "sites": [["Ru", "2a", 0, 0, 0], ["P", "4e", 0.2151, 0.1911, 0.7485], ["P", "4e", 0.3797, 0.6493, 0.0888]], "relaxed_in": "r²SCAN", "starting_structure": "a calculated one from the Materials Project"}, "values": {"electron_frohlich_coupling": null, "electron_polaron_binding_meV": null, "electron_polaron_mass_m_e": null, "hole_frohlich_coupling": null, "hole_polaron_binding_meV": null, "hole_polaron_mass_m_e": null, "mean_longitudinal_polar_phonon_meV": 36}, "ground_state": {"method": "r²SCAN", "program": "dft", "energy_above_hull_meV_per_atom": 17, "magnetic_order": "none"}, "notes_on_the_results": {"notes": ["ε∞ is 15.86 and ε₀ is 19.7, and 1/ε∞ − 1/ε₀, as a mean over directions, is 0.0124. The longitudinal polar modes that screen most lie between 21 and 46 meV.", "Electrons, at the zone-boundary point k = (0.5, 0, 0): the conductivity mass is 0.66, and α uses ⟨√m⟩² = 0.98. Summed over the polar modes, α is 0.23, and with a mean phonon of 37 meV the length √(ħ/2mω) is 10.3 Å. The polaron is bound by 8.6 meV, and its mass is 0.70. With the band's anisotropy, the coupling is taken to add to the polaron's mass as α = 0.36 would in a round band. By direction and band, the masses run from about 0.26 to 6.2 or more, so one mass stands for them only roughly. None of these numbers for the electrons counts as a value, since in r²SCAN another valley at a point near k = (0.27, 0.19, −0.37), or a flat stretch of the band, lies within 0.05 eV of their edge, and the model leaves that out.", "Holes, at a point near k = (0.5, 0.46, 0): the conductivity mass is 0.58, and α uses ⟨√m⟩² = 0.63. Summed over the polar modes, α is 0.19, and with a mean phonon of 36 meV the length √(ħ/2mω) is 13.0 Å. The polaron is bound by 6.9 meV, and its mass is 0.60. None of these numbers for the holes counts as a value, since in r²SCAN another valley at a point near k = (0.27, 0.31, −0.38), or a flat stretch of the band, lies within 0.05 eV of their edge, and the model leaves that out.", "With so narrow a calculated gap, ε∞ and a light band's mass can be far off, and the polarons' values with them.", "The remaining notes are on the crystal's structure and ground state.", "The crystal lies 17 meV per atom above another structure of this formula, a measured one (COD 1534314) in space group P-1.", "At its size, the gap in r²SCAN is typically 20 to 40% too narrow, by our tests, and can be under half the real one."]}, "run_times": {"this_property": ["r²SCAN DFPT Γ-point phonons, permittivity and Born charges with their ground state (10 atoms, 160 k-points, further k-points of its own for the field's response): 43 s on 16 vCPUs (AMD EPYC).", "r²SCAN single point with band energies, 2 runs (10 atoms, 160 k-points): 6 s (bands at 197 k-points) and 10 s (bands at 105 k-points) on 16 vCPUs (AMD EPYC).", "r²SCAN single point with band energies, 6 runs (10 atoms, 160 k-points): from 8 s (bands at 15 k-points) to 11 s (bands at 1 k-point) on 4 vCPUs (AMD EPYC), summing to 61 s.", "Together these used 20 vCPU-minutes."]}}